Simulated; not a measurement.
{"formula": "Y4NiS3", "space_group": "P2/c", "property": "band gap", "method": {"name": "HSE06, without phonons or spin–orbit coupling", "program": "dft", "known_error": "In our tests HSE06 closed several narrow gaps, of up to 0.3 eV, and an optical one of 0.75 eV. A zero can also be false where the real crystal has a lower symmetry."}, "notes": ["The calculation keeps the crystal's symmetry, so it could miss a gap that needs orbitals or charges to order, or atoms to pair."], "structure": {"cell": {"a": 6.919, "b": 7.881, "c": 6.707, "beta": 109.27}, "sites": [["Y", "4g", 0.2408, 0.1381, 0.4917], ["Y", "4g", 0.2419, 0.3784, 0.0035], ["Ni", "2e", 0, 0.3806, 0.25], ["S", "2e", 0, 0.8808, 0.25], ["S", "2f", 0.5, 0.1148, 0.25], ["S", "2f", 0.5, 0.6283, 0.25]], "relaxed_in": "r²SCAN", "starting_structure": "a calculated one from the Alexandria database"}, "values": {"band_gap_eV": 0.0}, "ground_state": {"method": "r²SCAN", "program": "dft", "energy_above_hull_meV_per_atom": 29, "band_gap_eV": 0.0, "magnetic_order": "none"}, "run_times": {"this_property": ["HSE06 single point with band energies (16 atoms, 48 k-points, bands at 14 k-points): 5.7 min on 16 vCPUs (AMD EPYC).", "HSE06 single point (16 atoms, 48 k-points): 4.2 min on 16 vCPUs (AMD EPYC).", "Together these used 2.6 vCPU-hours."]}}